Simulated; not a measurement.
{"formula": "La2CoAgIn", "space_group": "P4/mmm", "property": "electric field gradients and quadrupole couplings", "method": {"name": "r²SCAN", "program": "dft", "known_error": "In our tests on 74 crystals, 83 quadrupole couplings of various elements lay typically 10% from the measured ones, and within 25% four times in five, though small ones can be far off."}, "notes": ["The gradients are for atoms at rest. Vzz is the tensor's principal value of largest size. A coupling is the size of eQVzz/h, for the isotope's tabulated quadrupole moment Q (Stone, IAEA, INDC(NDS)-0833, 2021).", "Spin–orbit coupling is left out, which can move the gradients at and beside In. In our tests it moved some heavy elements' by next to nothing, and Bi's in Bi₂Se₃ by over half.", "The remaining notes are on the crystal's structure and ground state.", "r²SCAN puts the magnetic metals Cr, Fe and Co too low in energy beside many of their compounds, so one that has been made can seem unstable, most of all where that element is among its competing phases."], "caution": "Some of these results are doubtful; see the notes after them.", "structure": {"cell": {"a": 5.225, "c": 4.927}, "sites": [["La", "2e", 0, 0.5, 0.5], ["Co", "1b", 0, 0, 0.5], ["Ag", "1c", 0.5, 0.5, 0], ["In", "1a", 0, 0, 0]], "relaxed_in": "r²SCAN", "starting_structure": "a calculated one from the Alexandria database"}, "values": {"sites": {"La": {"Vzz_1e21_V_per_m2": 8.62, "asymmetry": 0.98, "isotope": "139La", "quadrupole_coupling_size_MHz": 42.9, "highest_NQR_line_MHz": 8.24}, "Co": {"Vzz_1e21_V_per_m2": -12.8, "asymmetry": 0.0, "isotope": "59Co", "quadrupole_coupling_size_MHz": 130, "highest_NQR_line_MHz": 27.8}, "Ag": {"Vzz_1e21_V_per_m2": -3.41, "asymmetry": 0.0}, "In": {"Vzz_1e21_V_per_m2": -36.4, "asymmetry": 0.0, "Vzz_axis": "along c (towards a neighbouring Co)", "isotope": "115In", "quadrupole_coupling_size_MHz": 680, "highest_NQR_line_MHz": 113}}}, "ground_state": {"method": "r²SCAN", "program": "dft", "energy_above_hull_meV_per_atom": 168, "magnetic_order": "none"}, "notes_on_the_results": {"notes": ["By Löwdin's projections, In's p orbital along the axis of Vzz holds 0.95 electrons, and the two across it 0.71 each on average. These counts move charge from anions to cations, so they compare only between sites with like neighbours, and to about 0.03 electron. In our tests such counts followed large changes of a gradient, but not always those of about 10%.", "At La, Co and Ag, a coarser mesh of k-points may change the gradient by up to a quarter, or by 0.04 × 10²¹ V/m² where it is small.", "Where the asymmetry is near 1, Vzz's sign and axis say little."]}, "run_times": {"this_property": ["r²SCAN single point with electric field gradients, 2 runs (5 atoms): 38 s (1,296 k-points) and 64 s (2,816 k-points) on 4 vCPUs (Intel Xeon).", "r²SCAN single point (5 atoms, 640 k-points): 26 s on 4 vCPUs (Intel Xeon).", "Together these used 8.5 vCPU-minutes."]}}